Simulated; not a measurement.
{"formula": "Sr2PuCl8", "space_group": "C2/m", "property": "effective masses", "method": {"name": "r²SCAN+rVV10 without spin–orbit coupling or phonons, as the bare bands' conductivity masses, averaged over each edge's carriers at 300 K", "program": "The DFT code and BoltzTraP2 26.3.1", "known_error": "We have no test on magnets or on bands as narrow as its electrons', whose masses depend strongly on the functional, and whose real carriers often hop as small polarons."}, "notes": ["A carrier's mass is the harmonic mean over directions.", "The distance to the next band is the least at one k-point, among the states within 0.1 eV of the edge.", "A density-of-states mass is that of one band with both spins which would hold as many carriers.", "The moments are held in their order, which a real crystal may have lost at 300 K. Another order, even of nearly the same energy, can halve or double a heavy mass.", "Values are capped at 50 mₑ. A heavier mass is only rough, and the interpolation's noise can make it far too light.", "In reality an actinide's 5f bands are much changed by spin–orbit coupling and by correlation, which are left out, so the figures for any edge that is made of them are only a rough guide.", "Coordinates of k are in the reciprocal axes of the conventional cell.", "The remaining notes are on the crystal's structure and ground state.", "A partly filled 5f shell has several states in r²SCAN, and a calculation can end in one that is up to 0.1 eV per atom above the lowest, with another gap and another ranking of the magnetic orders.", "r²SCAN puts the filled 5f levels of plutonium too high and the empty ones too low, so the real gap may be much wider than r²SCAN's, as it was by 1.5 to 2 eV in our tests of three dioxides.", "r²SCAN+rVV10 can choose the wrong magnetic order, or give one to a crystal that really has none."], "caution": "Some of these results are doubtful; see the notes after them.", "structure": {"cell": {"a": 12.321, "b": 9.312, "c": 5.872, "beta": 109.11}, "sites": [["Sr", "4i", 0.346, 0, 0.6293], ["Pu", "2a", 0, 0, 0], ["Cl", "4i", 0.1269, 0, 0.735], ["Cl", "4i", 0.4088, 0, 0.1871], ["Cl", "8j", 0.1495, 0.1884, 0.2531]], "relaxed_in": "r²SCAN+rVV10", "starting_structure": "a calculated one from the Alexandria database"}, "values": {"electron_mass_mₑ": "over 50", "electron_masses_by_direction_mₑ": {"at 11° from [101]": 49, "along b": "over 50", "at 20° from c": "over 50"}, "electron_density_of_states_mass_mₑ": 13, "effective_density_of_conduction_states_at_300_K_per_cm3": 1.2e+21, "conduction_bottom_at": "zone-boundary point k = (1, 0, 0)", "distance_to_the_next_conduction_band_of_its_spin_eV": 0.34, "distance_to_the_conduction_bottom_of_the_other_spin_eV": 1.01, "hole_mass_mₑ": 2.4, "hole_masses_by_direction_mₑ": {"at 2° from the normal to the bc plane": 1.1, "at 2° from c": 3.6, "along b": 8.8}, "hole_density_of_states_mass_mₑ": 1.7, "effective_density_of_valence_states_at_300_K_per_cm3": 5.7e+19, "valence_top_at": "Γ", "distance_to_the_next_valence_band_of_its_spin_eV": 0.13, "distance_to_the_valence_top_of_the_other_spin_eV": 0.27}, "ground_state": {"method": "r²SCAN+rVV10", "program": "dft", "energy_above_hull_meV_per_atom": 51, "magnetic_order": "ferromagnetic", "kind_of_order_is_decided_in_this_method": false}, "notes_on_the_results": {"notes": ["Electrons, whose edge lies at the zone-boundary point k = (1, 0, 0): 49.0 mₑ at 11° from [101], 96 along b and 170 at 20° from c, with a harmonic mean of 81. Their density-of-states mass, that of one band with both spins which would hold as many carriers as all their valleys do, is 12.9 mₑ. At the edge's own wavevector, the next band of its spin lies 0.38 eV higher. Among the states within 0.1 eV of the edge, that vertical distance falls to about 0.34 eV. The other spin's edge lies about 1.01 eV higher.", "The gap of these bands, 1.03 eV, is well under HSE06's, 2.40, so their edges may be other states than the real ones, or have other shapes.", "The remaining notes are on the crystal's structure and ground state.", "The ground state's moments on plutonium are the spins alone, without the orbital moments that spin–orbit coupling brings. The real moments on plutonium, and their order, may be quite different, or they may vanish.", "The magnetic order is undecided, since the lowest states are too close to rank with confidence.", "The gap depends on the order: in r²SCAN+rVV10 and on the same k-points, another state, with opposed spins and no net moment, has a gap that is 0.11 eV wider."]}, "run_times": {"this_property": ["r²SCAN+rVV10 single point with band energies, 5 runs (11 atoms, 120 k-points, spin-polarised): from 71 s (bands at 54 k-points) to 1.9 min (bands at 320 k-points) on 16 vCPUs, summing to 7.3 min.", "BoltzTraP2, band interpolation and Boltzmann transport (11 atoms, 12 bands, 390 irreducible k-points): 7 s on 4 vCPUs (Intel Xeon).", "Together these used 2.0 vCPU-hours."]}}